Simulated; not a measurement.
{"subject": "Segregation of B in place of Si to the coincidence interface of C54 TiSi2(001) with N-terminated TiN(111)", "series": ["Guests in place of Si at the coincidence interface of C54 TiSi2(001) with N-terminated TiN(111), in which the guest changes", "B in place of Si at the interfaces of TiSi2 (C54), in which the other material or the faces that meet changes"], "method": "Plane-wave PAW r²SCAN, at a cutoff of 510 eV, with no spin–orbit coupling, zero-point energy or entropy. The periodic cell has 253 sites and one guest for every 1.38 nm² of the interface, 12.6 Å from its images. Its size is fixed, and its second interface, whose atoms are held, is 11.9 Å away across the TiSi2. The learned potential PET-MAD proposed forms at the interface from 114 starts. r²SCAN relaxed 9 of those forms, mostly the likeliest to be lowest. The perfect crystal, in a cell of 96 sites, was searched likewise. Throughout, the perfect crystal included, the guest replaces one Si atom. It may prefer another sort of site, which isn't compared here. A guest beside a vacancy wasn't tried, and a large one may lie lower there. Nor was it tried on the sites of the TiN or inside that, where it may lie lower. Relaxations ran to 0.015 eV/Å, looser than the program's default, on 4 k-points with a Gaussian smearing of 0.25 eV. Each energy is a single point on 21 k-points, at a smearing of 0.15 eV, with a search for lower electronic states, extrapolated to no smearing. In those the program solves a few k-points and interpolates to the rest, which isn't its default, and the search's trials take a coarser mesh. The other cells' meshes are about as dense. The other methods are such single points on r²SCAN's lowest structures, scaled to their own volume of TiSi2: PBEsol (480 eV, lengths × 0.996) and RPBE (480 eV, lengths × 1.0114). Neighbours are an element's atoms up to 1.25 times as far as its nearest. A segregation energy is a form's energy less that of the guest's lowest form in the perfect crystal, so a negative one means that the interface binds it. Whether the guest would dissolve or precipitate isn't tested.", "known_errors": "In our tests on 6 cases at interfaces, twice the area moved the lowest segregation energy by 0.04 eV on average (8% of the mean size, and at most 0.11 eV), and the change in the work of separation by 0.07 eV on average (8% of the mean size, and at most 0.18 eV). Harder searches on other potentials found a form over 0.05 eV lower, in the bulk or at the interface, in none of 20 random cases, and on the faces in 4 of 20. None of those tests had a compound wire or SiO2. ", "lab_check": "Too few measurements could be compared to pass or fail our segregation energies at interfaces. Against the only one, a loosely measured enthalpy at Al's interface with Al₂O₃, r²SCAN bound the guest too weakly, by 57% of the measured size.", "clean_interface": {"method": "r²SCAN", "surface_cells_of_wire_and_partner": [7, 19], "angle_between_their_shortest_lattice_vectors_deg": 4.2, "wire_strain_percent": 0, "partner_principal_strains_percent": [-3.1, -3.6], "wire_thickness_A": 11.9, "partner_thickness_A": 9.1, "wire_atoms_in_a_full_layer": 21, "wire_atoms_added_at_the_interface": -6, "wires_outer_layers": [{"atoms": 15, "spacing_from_the_partners_first_layer_A": 1.25}], "pairs_across_the_interface": {"Si-N": {"shortest_A": 1.71, "within_2.18_A": {"pairs_per_nm2": 8.7, "mean_A": 1.79}}, "Si-Ti": {"shortest_A": 2.63, "within_3.25_A": {"pairs_per_nm2": 7.3, "mean_A": 2.9}}, "Ti-N": {"shortest_A": 1.96, "within_2.77_A": {"pairs_per_nm2": 17.4, "mean_A": 2.04}}, "Ti-Ti": {"shortest_A": 2.81, "within_3.84_A": {"pairs_per_nm2": 17.4, "mean_A": 2.94}}}, "parted_face": "The faces keep the interface's own arrangement or number of atoms, so they aren't both perfect.", "work_of_adhesion_against_a_perfect_face_J_m2": 3.46, "work_of_parting_one_layer_within_the_wire_J_m2": 2.88, "doubts": ["Some of these results are doubtful; see the notes after them."], "found_by": "learned potentials' searches over translations and the number of the wire's formula units, with the lowest forms relaxed in r²SCAN. The orientation and termination were chosen, and the interface was kept sharp.", "antisites": "The clean interface already has Ti on a site of the crystal's Si (0.5 Å from the plane) and Si on sites of the crystal's Ti (2.7 to 3.0 Å from the plane). Sites here are named by their atoms in the clean cell. So a guest or vacancy in such an atom's place is really on the other sublattice, and its binding includes that antisite's removal, while the other element in its place restores the crystal's order.", "notes_on_the_results": {"doubts": ["At this strain the bare N-terminated face is metastable. "]}}, "in_the_perfect_crystal": [{"form": "in place of Si", "r²SCAN": {"site_without_the_guest": {"neighbours": "5 Si at a mean 2.66 Å and 5 Ti at a mean 2.67 Å", "Voronoi_volume_A3": 13.9}, "guest_to_neighbours_A": {"Si": [2.34, 2.34, 2.54, 2.75, 2.75], "Ti": [2.48, 2.48, 2.72, 2.72, 2.75]}, "guest_Voronoi_volume_A3": 12.8, "largest_move_of_the_host_A": 0.17, "guest_Bader_charge_e": -0.91}}], "at_the_interface": [{"form": "in place of Si, 3.7 Å from the plane", "such_places_per_nm2": 0.73, "r²SCAN": {"site_without_the_guest": {"neighbours": "5 Si at a mean 2.52 Å and 3 Ti at a mean 2.54 Å", "Voronoi_volume_A3": 13.9}, "guest_off_that_site_A": 1.27, "guest_to_neighbours_A": {"Si": [1.97, 1.98, 1.99], "Ti": [2.41, 2.44, 2.6, 2.68]}, "guest_Voronoi_volume_A3": 11.6, "largest_move_of_the_host_A": 0.8, "guest_Bader_charge_e": -2.26, "segregation_energy_eV": -1.81}}, {"form": "in place of Si, 2.1 Å from the plane", "such_places_per_nm2": 0.73, "r²SCAN": {"site_without_the_guest": {"neighbours": "4 Si at a mean 2.46 Å and 3 Ti at a mean 2.64 Å", "Voronoi_volume_A3": 14.4}, "guest_off_that_site_A": 0.69, "guest_to_neighbours_A": {"Si": [1.96, 1.98, 2.0, 2.13], "Ti": [2.54, 2.54]}, "guest_Voronoi_volume_A3": 11.2, "largest_move_of_the_host_A": 1.23, "guest_Bader_charge_e": -2.27, "segregation_energy_eV": -1.8}}, {"form": "in place of Si, 0.9 Å from the plane", "such_places_per_nm2": 0.73, "r²SCAN": {"site_without_the_guest": {"neighbours": "1 N at a mean 1.71 Å and 4 Si at a mean 2.55 Å", "Voronoi_volume_A3": 13.8}, "guest_off_that_site_A": 0.51, "guest_to_neighbours_A": {"N": [1.41]}, "guest_Voronoi_volume_A3": 11.8, "largest_move_of_the_host_A": 0.29, "guest_Bader_charge_e": 0.33, "segregation_energy_eV": -1.64}}, {"form": "in place of Si, 1.0 Å from the plane", "such_places_per_nm2": 0.73, "r²SCAN": {"site_without_the_guest": {"neighbours": "1 N at a mean 1.74 Å and 4 Si at a mean 2.55 Å", "Voronoi_volume_A3": 13.7}, "guest_off_that_site_A": 0.57, "guest_to_neighbours_A": {"N": [1.45]}, "guest_Voronoi_volume_A3": 11.1, "largest_move_of_the_host_A": 0.37, "guest_Bader_charge_e": 0.23, "segregation_energy_eV": -1.58}}, {"form": "in place of Si, 0.9 Å from the plane", "such_places_per_nm2": 0.73, "r²SCAN": {"site_without_the_guest": {"neighbours": "1 N at a mean 1.73 Å and 3 Si at a mean 2.45 Å", "Voronoi_volume_A3": 13.7}, "guest_off_that_site_A": 0.57, "guest_to_neighbours_A": {"N": [1.41]}, "guest_Voronoi_volume_A3": 12.0, "largest_move_of_the_host_A": 0.23, "guest_Bader_charge_e": 0.37, "segregation_energy_eV": -1.51}}, {"form": "in place of Si, 3.0 Å from the plane", "such_places_per_nm2": 0.73, "r²SCAN": {"site_without_the_guest": {"neighbours": "6 Si at a mean 2.56 Å, 4 Ti at a mean 2.67 Å and 1 N at a mean 3.26 Å", "Voronoi_volume_A3": 13.3}, "guest_to_neighbours_A": {"Si": [2.12, 2.15, 2.17, 2.17], "Ti": [2.32, 2.75, 2.76, 2.8]}, "guest_Voronoi_volume_A3": 11.3, "largest_move_of_the_host_A": 0.39, "guest_Bader_charge_e": -1.29, "segregation_energy_eV": -1.51}}, {"form": "in place of Si, 0.9 Å from the plane (the tightest site)", "such_places_per_nm2": 0.73, "r²SCAN": {"site_without_the_guest": {"neighbours": "2 N at a mean 1.79 Å", "Voronoi_volume_A3": 11.6}, "guest_off_that_site_A": 0.85, "guest_to_neighbours_A": {"N": [1.42]}, "guest_Voronoi_volume_A3": 11.6, "largest_move_of_the_host_A": 0.35, "guest_Bader_charge_e": 0.22, "segregation_energy_eV": -1.49}}, {"form": "off its site, 1.7 Å from the plane, with one Si site (the roomiest) left empty 2.5 Å away", "such_places_per_nm2": 0.73, "r²SCAN": {"site_without_the_guest": {"neighbours": "5 Si at a mean 2.61 Å and 4 Ti at a mean 2.95 Å", "Voronoi_volume_A3": 16.6}, "guest_off_that_site_A": 2.54, "guest_to_neighbours_A": {"Si": [1.96, 1.98, 1.99], "Ti": [2.3, 2.54, 2.56]}, "guest_Voronoi_volume_A3": 11.6, "largest_move_of_the_host_A": 0.93, "guest_Bader_charge_e": -2.21, "segregation_energy_eV": -1.34}}], "lowest_form": {"segregation_energy_eV": {"r²SCAN": -1.81, "PBEsol": -1.42, "RPBE": -1.64}, "agreement": "The methods agree on the sign. In r²SCAN, PBEsol and RPBE the interface binds the guest. They span 0.39 eV, or 22% of the largest."}, "cohesion": {"method": "The cell is parted between its two materials by 13 Å of vacuum, with a dipole correction, and relaxed. The change in the work of separation is the guest's energy on the faces less that in its lowest form at the interface (Rice and Wang's measure), so a positive one strengthens it and a negative one embrittles it. This is ideal brittle parting, with no plasticity, and it matters only as far as the guest gathers there. r²SCAN relaxed 4 of the potential's forms on the faces. The two materials stay joined at the cell's second interface.", "lab_check": "This sort missed its lab check, of the sign of a guest's effect on adhesion. With the guest in the lowest form that counted on either face, r²SCAN (in some cases r²SCAN+rVV10) had the right sign in 12 of 13 cases where it lowers a measured adhesion, and in 6 of 11 where it raises one (3 of 11 before we found values on oxides' faces unsound, and stopped counting them). With the guest kept on the wire's face those were 9 of 13 and 9 of 11. Most of the measurements are loose, and a bare face can be far more reactive than a real one.", "doubts": ["Some of these results are doubtful; see the notes after them."], "with_the_guest_on_the_face_of_the_wire": {"form": "4.3 Å beneath the outermost plane of the face of TiSi2, with one Si site left empty 5.2 Å away", "r²SCAN": {"site_without_the_guest": {"neighbours": "1 Si at a mean 2.31 Å and 3 Ti at a mean 2.56 Å"}, "guest_off_that_site_A": 5.17, "guest_to_neighbours_A": {"Si": [2.02, 2.02, 2.08, 2.14], "Ti": [2.4, 2.48, 2.55, 2.72]}, "guest_Voronoi_volume_A3": 9.8, "largest_move_of_the_host_A": 1.32, "guest_Bader_charge_e": -2.1, "change_in_work_function_eV": -0.18, "segregation_energy_eV": -1.86}, "change_in_work_of_separation_eV_per_guest": {"r²SCAN": -0.05, "PBEsol": -0.44, "RPBE": -0.02}, "at_this_coverage": {"r²SCAN": {"J_m2": -0.01, "percent_of_the_clean_work": -0.1}}, "agreement": "In PBEsol it lowers the work of this parting, which may not be the easiest. In r²SCAN and RPBE the value is within 0.05 eV of zero. They span 0.42 eV, or 95% of the largest."}, "with_the_guest_on_the_face_of_the_other_material": "No form there counted, so there's no value, though that parting may be the easier one.", "notes_on_the_results": {"doubts": ["A form that counts on the faces moves three or more of the host's atoms by over 0.6 Å in this narrow cell, so its energy may depend on the coverage. ", "In r²SCAN and RPBE, on the faces, the cell without the guest is magnetic, which may be an artefact.", "The clean TiSi2 parts more easily within itself, so this isn't where the joint would break, and its own atoms may also gain by staying on the other face.", "So its faces are metastable, and the value of a guest that disturbs them is unsure by up to about 3.9 eV."]}}, "structure": {"about": "The lowest form at the interface, relaxed in r²SCAN, in Å, from the guest outwards. The interface is normal to z.", "cell": [[11.873, 4.132, 0.0], [2.315, 12.397, 0.0], [0.306, 0.094, 21.004]], "atoms": "B 0.00 0.00 0.00; Si 1.24 0.79 -1.31; Si -1.35 0.98 1.07; Si -1.20 -0.77 -1.39; Ti -1.12 -1.93 0.90; Ti 1.10 1.98 0.92; Ti 1.22 -2.01 -1.11; Ti -1.16 2.03 -1.32; Si 1.82 0.11 2.73; Si 0.60 -1.89 2.78; Si -3.27 -0.54 1.07; Si -0.10 1.65 3.11; Si 0.05 -1.39 -3.35; Si -1.76 -0.90 3.08; Si -1.15 3.43 0.77; Si 0.06 1.39 -3.44; Si 1.20 -3.38 1.09; Si 3.57 0.53 1.20; Si -1.26 -3.46 -1.15; Si -3.59 0.68 -1.24; Si 1.18 3.49 -1.19; Si 3.66 -0.62 -1.12; Ti 2.43 -0.02 -3.29; Ti -2.39 0.04 -3.41; Ti -3.51 -2.01 -1.18; Ti 3.57 2.01 -1.02; Si 3.52 -2.23 0.71; N -1.04 0.46 4.10; Ti -3.60 2.13 0.84; Si -0.89 -4.51 1.13; N 1.83 0.32 4.47; Si -2.32 -2.71 -3.34; Si 2.37 2.73 -3.30; Si 2.41 -2.74 -3.29; Si 3.30 3.50 1.04; N 0.24 -2.09 4.47; Si 1.03 4.73 1.05; Si -2.44 2.77 -3.41; Si 1.22 -4.78 -1.13; Si -3.51 3.47 -1.24; Si -3.99 -3.06 1.02; Si -1.26 4.82 -1.24; Si -4.32 0.68 2.75; N 0.47 2.82 4.32; Si 3.51 -3.62 -1.23; Ti 2.00 3.61 3.21; Ti 0.01 -4.14 -3.28; Ti -0.02 4.11 -3.37; N -2.60 -1.83 4.32; Ti -2.66 -3.55 3.15; Ti -0.01 -0.02 -5.55; Ti 0.33 -0.42 5.61; Ti 4.52 -1.50 3.16; N 3.10 -2.32 4.33; Ti 2.88 -3.95 3.16; Si -3.70 3.22 3.14; N -2.46 3.13 4.38; Si 4.75 -1.43 -3.25; Si 5.40 2.28 0.91; Si 4.83 1.41 -3.18; Si -4.72 1.39 -3.36; Si -4.80 -1.38 -3.33; Si 3.48 4.80 -1.09; N -4.01 0.72 4.46; Si -3.50 -4.80 -1.13; Si 2.34 -1.44 -5.40; Si 0.08 -2.73 -5.43; Ti -1.05 2.25 5.55; Si 2.38 1.36 -5.44; Si -2.41 -1.38 -5.49; N 3.39 2.76 4.36; Ti -2.62 -0.20 5.60; Si -2.40 1.49 -5.52; Si -0.04 2.73 -5.59; Ti 1.95 1.97 5.59; Ti -1.21 -6.16 -1.06; Ti -1.26 -2.85 5.59; N 4.71 0.09 4.34; Si -3.03 -5.54 1.16; N -1.41 -4.49 4.37; Ti 3.23 -0.65 5.54; Ti 1.65 -3.03 5.55; N 1.51 -4.77 4.42; Ti 4.89 3.54 3.19; Si 2.36 5.53 -3.28; Si -2.40 -5.54 -3.29; N 0.40 1.25 6.80; Si -5.88 -3.52 -1.07; N -1.20 -1.14 6.81; N -0.72 5.54 4.34; Ti -4.73 -4.13 -3.26; Ti 4.74 4.16 -3.24; Ti -1.52 -6.13 3.22; Si 6.09 3.53 -1.12; Ti -4.78 4.11 -3.33; Ti 4.79 0.01 -5.32; N 1.70 -1.36 6.83; Ti 3.48 6.22 1.04; Ti 0.59 4.59 5.54; N 2.21 5.34 4.37; Ti -2.37 -4.10 -5.49; Ti -3.89 2.40 5.63; Ti 2.33 4.12 -5.52; N -5.63 -1.63 4.30; Ti 2.37 -4.14 -5.50; Ti -5.75 -3.27 3.07; N -4.29 -4.22 4.22; Ti -4.81 -0.02 -5.58; Ti -2.36 4.16 -5.61; Ti -4.25 -2.55 5.47; N -2.48 1.46 6.81; Ti 4.72 1.75 5.52; Si 4.68 2.69 -5.26; Si -4.68 -2.75 -5.41; Ti -2.23 4.83 5.53; N 3.29 1.03 6.86; Si 4.82 -2.69 -5.37; Si 5.79 4.97 1.12; Si -1.30 0.75 -7.58; Si 1.30 -0.72 -7.59; Si -5.67 -5.15 1.10; Si -0.05 -5.54 -5.41; Si -0.02 5.57 -5.40; Ti -0.08 -5.38 5.62; N 0.10 -3.75 6.85; Si -4.85 2.69 -5.51; Ti 4.52 -3.22 5.58; N -0.87 3.87 6.81; Si 3.70 6.10 3.48; Ti 3.48 4.37 5.70; Ti -1.09 -2.07 -7.65; N -4.10 -0.93 6.81; N 2.00 3.65 6.86; Ti 1.24 1.94 -7.81; Ti -4.44 -6.02 3.22; Ti -1.09 0.52 8.07; Ti -2.96 -5.15 5.61; N -2.83 -3.51 6.82; Ti 1.80 0.32 8.08; Ti 0.16 -2.09 8.06; N 4.59 -1.55 6.83; Si 3.72 0.59 -7.49; N 4.93 5.15 4.42; N 2.99 -3.97 6.84; Si 1.13 -3.57 -7.67; Ti 0.54 2.89 8.05; Ti 5.92 6.16 -1.16; Ti 3.60 -1.96 -7.60; Si -1.22 3.28 -7.92; Si -3.71 -0.55 -7.82; Ti -2.69 -1.88 8.05; Ti -5.94 -6.25 -1.14; N -3.72 4.09 6.85; Si 3.53 2.99 -7.53; Si 4.63 6.88 -3.28; Ti -3.68 2.14 -7.84; Ti -2.37 3.12 8.04; Ti 3.06 -2.30 8.09; Si -4.69 -6.90 -3.35; Si -4.72 -5.49 -5.39; Ti -3.97 0.75 8.07; Si -1.21 -4.79 -7.56; Si -3.58 -3.33 -7.62; N 4.89 3.41 6.86; Si 4.74 5.58 -5.43; Si 1.17 5.11 -7.58; Ti 3.41 2.71 8.15; N 1.42 0.23 -9.16; N 0.29 -0.42 9.30; N -1.56 -6.14 6.83; Ti 4.68 0.10 8.10; Ti -1.43 -4.48 8.13; Ti 6.37 4.11 5.57; Ti -5.74 -4.93 5.59; N -1.39 0.39 -9.30; Si -5.40 -7.67 1.21; Ti 1.47 -4.69 8.10; N -5.70 -3.28 6.83; N -3.03 -1.99 -8.78; N -0.97 2.18 9.27; Si 5.94 7.49 0.94; N -0.12 -2.16 -9.37; N -2.59 -0.23 9.29; N 0.11 2.90 -9.20; N 1.89 1.99 9.36; Ti -6.00 -2.06 -7.45; N -1.34 -2.82 9.33; N 3.66 6.05 6.89; N 3.18 -0.61 9.33; N -5.96 -6.58 4.38; Ti 2.16 5.32 8.10; N 1.58 -3.02 9.34; Ti -5.58 -1.67 8.12; N 2.76 -2.41 -9.36; N 2.99 2.68 -9.22; N 4.25 -0.05 -9.11; N -4.43 -5.91 6.84; N -2.55 3.02 -9.27; N -4.14 0.57 -9.19; Ti -4.30 -4.24 8.11; Ti 5.22 6.74 5.67; Si 5.37 4.54 -7.52; N 1.16 -4.68 -9.14; N -3.84 2.39 9.34; N 0.65 4.60 9.30; Ti -3.52 -6.17 -7.62; Ti 3.44 6.20 -7.66; N -1.73 -4.56 -9.27; Ti 0.08 1.15 -10.42; N -4.20 -2.60 9.36; Si -5.84 -4.84 -7.39; Ti 1.36 -1.44 -10.45; Ti -1.49 -1.23 -10.46; N 4.79 1.76 9.38; N -2.23 4.82 9.29; N 1.87 5.26 -9.21; N -0.03 -5.42 9.34; N -4.62 -4.37 -8.75; Ti 5.05 5.09 8.13; N 4.46 -3.25 9.33; Ti 2.95 0.95 -10.39; N -1.04 5.40 -9.38; Ti -2.74 1.34 -10.49; N 3.52 4.38 9.37; N 6.73 7.54 4.22; Ti -3.05 -6.85 8.06; N -2.94 -5.19 9.34; N 6.53 5.78 6.88; Ti 1.69 3.59 -10.39; Ti -0.23 -3.83 -10.46; N -5.86 -1.75 -9.34; Ti -0.86 3.85 10.48; Ti 4.25 -1.68 -10.42; Ti -4.41 -1.01 -10.46; Ti -3.11 -3.63 -10.42; N 4.76 5.10 -9.10; Ti 2.69 -4.06 -10.40; Ti 4.58 3.34 -10.35; Ti -4.02 3.95 -10.45; Ti -5.93 -6.63 8.09; N -5.81 -4.97 9.35; Si -6.00 -7.23 -7.59; N 6.40 4.14 9.37; Ti -1.87 -6.21 -10.43; Ti 3.36 5.96 -10.40; Ti -6.05 -3.41 -10.35; Si 6.12 7.88 -7.52; N 5.17 6.75 9.37; Ti 6.64 7.48 8.13; Ti -4.74 -6.04 -10.40; N -6.23 -6.83 -9.33; N 6.42 7.33 -9.16; Ti 6.26 5.71 -10.36"}, "run_times": ["relaxations with the learned potential PET-MAD, which propose the guest's sites, 3 runs (96 to 253 atoms): 66 to 1,776 s each on 16 vCPUs (AMD EPYC, Intel Xeon).", "r²SCAN relaxation, 3 runs (96 atoms): 71 to 94 s each on 8 vCPUs (AMD EPYC).", "r²SCAN single point, with a search for lower electronic states, in the DFT code, 2 runs (96 atoms): 285 to 318 s each on 8 vCPUs (AMD EPYC).", "PBEsol stresses of the perfect crystal, for its lattice, in the DFT code (6 atoms): 76 s on 16 vCPUs (AMD EPYC).", "PBEsol single point, with a search for lower electronic states, in the DFT code, 2 runs (96 atoms): 182 to 282 s each on 8 vCPUs (AMD EPYC).", "RPBE stresses of the perfect crystal, for its lattice, in the DFT code (6 atoms): 59 s on 16 vCPUs (AMD EPYC).", "RPBE single point, with a search for lower electronic states, in the DFT code, 2 runs (96 atoms): 148 to 238 s each on 8 vCPUs (AMD EPYC, Intel Xeon).", "r²SCAN relaxation, 10 runs (253 atoms): 21 to 64 s each on one H100.", "r²SCAN relaxation, 13 runs (253 atoms): 445 to 1,843 s each on 16 vCPUs (AMD EPYC, Intel Xeon).", "r²SCAN single point, with a search for lower electronic states, in the DFT code (253 atoms): 1,067 s on 32 vCPUs (AMD EPYC).", "r²SCAN single point, with a search for lower electronic states, in the DFT code, 10 runs (253 atoms): 57 to 163 s each on one H100.", "PBEsol single point, with a search for lower electronic states, in the DFT code, 3 runs (253 atoms): 39 to 83 s each on one H100.", "PBEsol single point, with a search for lower electronic states, in the DFT code (253 atoms): 901 s on 32 vCPUs (Intel Xeon).", "RPBE single point, with a search for lower electronic states, in the DFT code, 3 runs (253 atoms): 37 to 83 s each on one H100.", "RPBE single point, with a search for lower electronic states, in the DFT code (253 atoms): 505 s on 32 vCPUs (AMD EPYC).", "r²SCAN single point, with a search for lower electronic states, in the DFT code, in which at least one calculation stopped for want of memory (253 atoms): 2,854 s on 32 vCPUs (Intel Xeon)."]}